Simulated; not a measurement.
{"formula": "HfZr2Ir2CuAl3", "space_group": "Amm2", "property": "Mössbauer parameters", "of": {"nucleus": "193Ir"}, "method": {"name": "r²SCAN", "program": "dft", "known_error": "These runs use's own PAW data, which differ from the ground state's."}, "notes": ["Spin–orbit coupling is left out, which can move the gradients at and beside Hf and Ir. In our tests it moved some heavy elements' by next to nothing, and Bi's in Bi₂Se₃ by over half."], "structure": {"cell": {"a": 3.413, "b": 12.426, "c": 7.193}, "sites": [["Hf", "2a", 0, 0, 0], ["Zr", "4d", 0, 0.2013, 0.3964], ["Ir", "4e", 0.5, 0.1652, 0.0968], ["Cu", "2a", 0, 0, 0.5987], ["Al", "2b", 0.5, 0, 0.3426], ["Al", "4e", 0.5, 0.1273, 0.7261]], "relaxed_in": "r²SCAN", "starting_structure": "a calculated one from the Open Quantum Materials Database"}, "values": {"sites": {"Ir": {"isomer_shift_mm_per_s": 1.66, "quadrupole_splitting_mm_per_s": 6.64, "Vzz_1e21_V_per_m2": 43.1, "asymmetry": 0.04, "Vzz_axis": "along a"}}}, "ground_state": {"method": "r²SCAN", "program": "dft", "energy_above_hull_meV_per_atom": 39, "magnetic_order": "none"}, "notes_on_the_results": {"notes": ["The parameters are for atoms at rest. Velocities are for the γ ray of 73 keV. The splitting has the sign of eQVzz, for the ground level's tabulated quadrupole moment Q of +751 mb (Stone, IAEA, INDC(NDS)-0833, 2021).", "By Löwdin's projections in the DFT code, Ir's d orbitals hold 8.03 electrons, and dxy + dx²−y² − (dxz + dyz)/2 − dz² is +0.04, with z along the axis of Vzz. These counts move charge from anions to cations, so they compare only between sites with like neighbours, and to about 0.03 electron. A positive imbalance makes Vzz more positive, but uneven p orbitals, which aren't counted, often outweigh it.", "The isomer shift is against Ir metal, from the density at the nucleus by a straight line that is fitted to the measured shifts of 7 sites. So few sites make the known error itself unsure, and five of them are complex ions, which we calculated in salts of our own choice."]}, "run_times": {"this_property": ["r²SCAN single point with electric field gradients (9 atoms, 2,880 k-points): 5.8 min on 4 vCPUs (Intel Xeon).", "r²SCAN single point with electric field gradients on a coarser k-mesh as a check (9 atoms, 1,200 k-points): 87 s on 4 vCPUs (Intel Xeon).", "r²SCAN single point (9 atoms, 576 k-points): 50 s on 4 vCPUs (AMD EPYC).", "Together these used 32 vCPU-minutes."]}}